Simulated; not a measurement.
{"formula": "Pr3Ga3Ge2O10S3", "space_group": "P-62c", "property": "relaxed structure and ground state", "method": {"name": "optB86b-vdW", "program": "VASP 6.6.1", "in_general": "The crystal is relaxed with density functional theory in VASP, a plane-wave PAW code, using optB86b-vdW, a nonlocal van der Waals functional, with spin. DFT starts from a learned potential's guess (PET-MAD or PET-OMat) where that lies near the starting structure, and from the starting structure too where the guess goes far. A few collinear magnetic orders are tried wherever a moment survives, and the relaxation keeps the starting symmetry unless such an order lowers it. All this is at 0 K, for perfectly ordered crystals, without zero-point energy, spin–orbit coupling or a Hubbard U. VASP gives the energies, forces and stresses, and our own optimiser moves the atoms and the cell, with the stress corrected for the finite cutoff.", "caveats": ["Holding 4f in the core can leave false steps in formation energy against La and Lu, which keep it in the valence. We haven't measured them in optB86b-vdW. A frozen 4f shell overstates the lanthanides' contraction. In our r²SCAN tests against measured cells, insulators' volumes were typically 2% too large with Pr or Nd and 1 to 2% too small with Dy to Tm, against 0.5% too large with Y, La or Lu.", "Pr's filled 4f level can really lie above the anions' bands, and narrow the gap greatly. Pr₂O₃'s measured optical gap is 3.9 eV (quoted by Boust et al., arXiv:2110.00400), while in our test HSE06 gave 5.3 with that shell frozen.", "The starting structure is from Yan et al., Dalton Transactions, 2025, doi:10.1039/d5dt01100k, with one misprinted coordinate corrected.", "Our PAW files hold the 4f electrons of Pr in the core, as those of a trivalent ion, so its 4f moments and levels are left out unless a method treats that shell by name."]}, "notes": ["Pr is calculated as trivalent, with its 4f electrons held in the core, so their moment and levels are left out."], "structure": {"cell": {"a": 10.106, "c": 7.404}, "sites": [["Pr", "6h", 0.0328, 0.3861, 0.25], ["Ga", "6g", 0.8086, 0, 0], ["Ge", "4f", "1/3", "2/3", 0.0048], ["O", "2c", "1/3", "2/3", 0.25], ["O", "6g", 0.1791, 0, 0], ["O", "12i", 0.1589, 0.5024, 0.538], ["S", "6h", 0.02, 0.6894, 0.25]], "relaxed_in": "optB86b-vdW", "starting_structure": "a measured one, from a paper's table", "before_relaxation": {"space_group": "P-62c", "cell": {"a": 10.092, "c": 7.425}, "sites": [["Pr", "6h", 0.0239, 0.3814, 0.25], ["Ga", "6g", 0.8094, 0, 0], ["Ge", "4f", "1/3", "2/3", 0.0114], ["O", "2c", "1/3", "2/3", 0.25], ["O", "6g", 0.1764, 0, 0], ["O", "12i", 0.16, 0.5033, 0.5342], ["S", "6h", 0.0163, 0.6903, 0.25]]}}, "values": {"volume_Å3_per_atom": 15.59, "density_g_per_cm3": 5.24, "formation_energy_eV_per_atom": -2.248, "band_gap_eV": 3.04, "magnetic_order_without_4f_moments": "none"}, "notes_on_the_results": {"notes": ["Relaxed Pr₃Ga₃Ge₂O₁₀S₃: space group P-62c, 42 atoms in the primitive cell, 15.59 Å³ per atom, 5.24 g/cm³", "Neighbours: Pr has 7 O at 2.36 to 2.94 Å and 2 S at 3.13 Å [1 more S at 3.91 Å]. Ga has 2 O at 1.88 Å (113° apart) and 2 S at 2.27 Å [GaO₂S₂ tetrahedron, angles 105 to 113°]. Ge has 4 O (3 at 1.74 and 1 at 1.82 Å) [GeO₄, with angles of 100 and 117°]. O1 has 2 Ge at 1.82 Å (180° apart) and 3 Pr at 2.94 Å. O2 has 2 Ga at 1.88 Å (127° apart) and 2 Pr at 2.69 Å. O3 has 1 Ge at 1.74 Å and 2 Pr at 2.36 and 2.46 Å. S has 2 Ga at 2.27 Å (109° apart) and 2 Pr at 3.13 Å. The shortest Ga–Ga distance is 3.35 Å, Pr–Ge 3.46 Å, Pr–Ga 3.61 Å, Ge–Ge 3.63 Å and Pr–Pr 3.75 Å.", "Formation energy: −2.248 eV per atom, from double hcp Pr (space group P6_3/mmc), α-Ga (space group Cmce), Ge (space group Fd-3m), O₂ molecules and orthorhombic S₈ (space group Fddd).", "Holding 4f in the core can leave false steps in formation energy against La and Lu, which keep it in the valence. We haven't measured them in optB86b-vdW. A frozen 4f shell overstates the lanthanides' contraction. In our r²SCAN tests against measured cells, insulators' volumes were typically 2% too large with Pr or Nd and 1 to 2% too small with Dy to Tm, against 0.5% too large with Y, La or Lu. Pr's filled 4f level can really lie above the anions' bands, and narrow the gap greatly. Pr₂O₃'s measured optical gap is 3.9 eV (quoted by Boust et al., arXiv:2110.00400), while in our test HSE06 gave 5.3 with that shell frozen.", "Magnetism: no moments survive from a start with parallel spins. Pr's 4f moment is left out, since its 4f electrons are held in the core.", "Band gap (optB86b-vdW): 3.04 eV. Whether it is direct is left open, since the calculated cell is nearly 2 copies of a smaller one, whose bands it folds together."]}, "run_times": {"this_calculation": ["The learned potential PET-OMat, first guess at the structure, which DFT may not use (42 atoms): 14 s on 4 vCPUs (AMD EPYC).", "VASP, optB86b-vdW single point, 2 runs (42 atoms): 4.2 min (12 k-points, spin-polarised, light settings) and 7.2 min (36 k-points) on 32 vCPUs.", "The learned potential PET-OMat, finite-difference Hessian to precondition DFT's relaxation (42 atoms): 11 s on 4 vCPUs (AMD EPYC).", "VASP, optB86b-vdW relaxation (42 atoms, 12 k-points, 4 steps): 8.7 min on 32 vCPUs (AMD EPYC).", "VASP, optB86b-vdW single point with band energies (42 atoms, 3×3×3 k-mesh, bands at 37 k-points): 14 min on 32 vCPUs (AMD EPYC).", "Together these used 18 vCPU-hours."]}}